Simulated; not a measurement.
{"formula": "NaBa3NpO6", "space_group": "R-3c", "property": "electric field gradients and quadrupole couplings", "method": {"name": "r²SCAN+U (U = 1 eV on Np)", "program": "dft", "known_error": "In our tests on 74 crystals, none a known magnet or with a U, 83 quadrupole couplings lay typically 10% from the measured ones, but small ones can be far off, and in four salts with nearly degenerate d orbitals Fe's Mössbauer splittings were mostly 1.6 to 3 times too large."}, "notes": ["The gradients are for atoms at rest. Vzz is the tensor's principal value of largest size. A coupling is the size of eQVzz/h, for the isotope's tabulated quadrupole moment Q (Stone, IAEA, INDC(NDS)-0833, 2021).", "Spin–orbit coupling is left out, which can move the gradients at and beside Np. In our tests it moved some heavy elements' by next to nothing, and Bi's in Bi₂Se₃ by over half.", "The gradients are those of the magnetic state, whose order, uneven filling of the orbitals or slight distortion can give a site a gradient or an asymmetry that the structure's symmetry forbids. Where it makes a site's atoms differ, the largest is given. An NQR line leaves out the hyperfine field of that order, which would split it.", "The remaining notes are on the crystal's structure and ground state.", "The ground state's moments on neptunium are the spins alone, without the orbital moments that spin–orbit coupling brings. The real moments on neptunium, and their order, may be quite different, or they may vanish.", "With spin–orbit coupling a gap in r²SCAN+U is usually too narrow, so it needn't be nearer the real one than the gap without.", "r²SCAN+U can choose the wrong magnetic order, or give one to a crystal that really has none."], "caution": "The crystal's structure or ground state is in some doubt; see the notes after the results.", "values": {"sites": {"Na": {"Vzz_1e21_V_per_m2": -1.0, "asymmetry": 0.0, "Vzz_axis": "along c", "isotope": "23Na", "quadrupole_coupling_size_MHz": 2.53, "highest_NQR_line_MHz": 1.26}, "Ba": {"Vzz_1e21_V_per_m2": -7.92, "asymmetry": 0.35, "isotope": "137Ba", "quadrupole_coupling_size_MHz": 45.2, "highest_NQR_line_MHz": 23.1}, "Np": {"Vzz_1e21_V_per_m2": null}, "O": {"Vzz_1e21_V_per_m2": 0.74, "asymmetry": 0.54, "isotope": "17O", "quadrupole_coupling_size_MHz": 0.457, "highest_NQR_line_MHz": 0.13}}}, "structure": {"cell": {"a": 10.553, "c": 12.201}, "sites": [["Na", "6a", 0, 0, 0.25], ["Ba", "18e", 0.3472, 0, 0.25], ["Np", "6b", 0, 0, 0], ["O", "36f", 0.0254, 0.1774, 0.3971]], "relaxed_in": "r²SCAN+U (U = 1 eV on Np)", "starting_structure": "a guess, made by putting other elements into another crystal's structure, and relaxing or resizing it with learned potentials"}, "ground_state": {"method": "r²SCAN+U", "program": "dft", "energy_above_hull_meV_per_atom": 0, "magnetic_order": "ferromagnetic", "kind_of_order_is_decided_in_this_method": false}, "notes_on_the_results": {"notes": ["In 10²¹ V/m², Vzz comes out as +14.8 (asymmetry 0.00) at Np. That isn't given as a value, since the f shell may be partly filled, and this calculation can't be relied on for which of its orbitals are filled.", "The remaining notes are on the crystal's structure and ground state.", "The magnetic order is undecided, since the lowest states are too close to rank with confidence.", "The gap depends on the order: in r²SCAN+U and on the same k-points, another state, with opposed spins and no net moment, has a gap that is 0.18 eV wider.", "The electrons with a U may settle in several states, and this is the lowest that a search found in this cell."]}, "run_times": {"this_property": ["r²SCAN+U single point with electric field gradients (22 atoms, 108 k-points, spin-polarised): 13 s on 16 vCPUs (AMD EPYC)."]}}